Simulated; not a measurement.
{"formula": "Li2CrS3", "space_group": "C2/c", "property": "electric field gradients and quadrupole couplings", "method": {"name": "r²SCAN", "program": "dft", "known_error": "In our tests on 74 crystals, none a known magnet or with a U, 83 quadrupole couplings lay typically 10% from the measured ones, but small ones can be far off, and in four salts with nearly degenerate d orbitals Fe's Mössbauer splittings were mostly 1.6 to 3 times too large."}, "notes": ["The gradients are for atoms at rest. Vzz is the tensor's principal value of largest size. A coupling is the size of eQVzz/h, for the isotope's tabulated quadrupole moment Q (Stone, IAEA, INDC(NDS)-0833, 2021). A site's number counts its element's sites in the structure's order.", "The gradients are those of the magnetic state, whose order, uneven filling of the orbitals or slight distortion can give a site a gradient or an asymmetry that the structure's symmetry forbids. Where it makes a site's atoms differ, the largest is given. An NQR line leaves out the hyperfine field of that order, which would split it.", "The remaining notes are on the crystal's structure and ground state.", "Without a U, r²SCAN can turn an insulating sulfide or selenide with moments into a metal, as r²SCAN did GaV₄S₈ in our tests, though most such metals had no gap in HSE06 either.", "r²SCAN can give a metal moments that are too large, or that the real one lacks, and can choose the wrong order."], "caution": "Some of these results are doubtful; see the notes after them.", "structure": {"cell": {"a": 6.106, "b": 10.56, "c": 11.945, "beta": 100.03}, "sites": [["Li", "4c", 0.25, 0.25, 0], ["Li", "4e", 0, 0.5813, 0.25], ["Li", "8f", 0.2354, 0.4223, 0.4999], ["Cr", "4e", 0, 0.2498, 0.25], ["Cr", "4e", 0, 0.9169, 0.25], ["S", "8f", 0.102, 0.0841, 0.1354], ["S", "8f", 0.1414, 0.2361, 0.6359], ["S", "8f", 0.1397, 0.4053, 0.1347]], "relaxed_in": "r²SCAN", "starting_structure": "a calculated one from the Materials Project"}, "values": {"sites": {"Li1": {"Vzz_1e21_V_per_m2": -0.12, "asymmetry": 0.04, "Vzz_axis": "towards a neighbouring S", "isotope": "7Li", "quadrupole_coupling_size_MHz": 0.112, "highest_NQR_line_MHz": 0.056}, "Li2": {"Vzz_1e21_V_per_m2": -0.01}, "Li3": {"Vzz_1e21_V_per_m2": 0.06, "asymmetry": 0.28, "Vzz_axis": "towards a neighbouring S", "isotope": "7Li", "quadrupole_coupling_size_MHz": 0.053, "highest_NQR_line_MHz": 0.027}, "Cr1": {"Vzz_1e21_V_per_m2": -0.49, "asymmetry": 0.62, "isotope": "53Cr", "quadrupole_coupling_size_MHz": 1.78, "highest_NQR_line_MHz": 0.944}, "Cr2": {"Vzz_1e21_V_per_m2": -0.46, "asymmetry": 0.16, "isotope": "53Cr", "quadrupole_coupling_size_MHz": 1.68, "highest_NQR_line_MHz": 0.842}, "S1": {"Vzz_1e21_V_per_m2": -2.76, "asymmetry": 0.69, "isotope": "33S", "quadrupole_coupling_size_MHz": 4.63, "highest_NQR_line_MHz": 2.49}, "S2": {"Vzz_1e21_V_per_m2": -1.96, "asymmetry": 0.96, "isotope": "33S", "quadrupole_coupling_size_MHz": 3.29, "highest_NQR_line_MHz": 1.88}, "S3": {"Vzz_1e21_V_per_m2": -4.33, "asymmetry": 0.54, "isotope": "33S", "quadrupole_coupling_size_MHz": 7.27, "highest_NQR_line_MHz": 3.81}}}, "ground_state": {"method": "r²SCAN", "program": "dft", "energy_above_hull_meV_per_atom": 116, "magnetic_order": "ferromagnetic"}, "notes_on_the_results": {"notes": ["At Cr1, Cr2, S1, S2 and S3, a coarser mesh of k-points may change the gradient by up to a quarter, or by 0.04 × 10²¹ V/m² where it is small.", "At Li2 the asymmetry comes out as 0.21, with Vzz along c, and 7Li's coupling and highest NQR line as 0.013 and 0.007 MHz. Only Vzz is given as a value, and it shows only that the gradient is near zero, since in a metal so small a one may be mostly the k-mesh's noise.", "Where the asymmetry is near 1, Vzz's sign and axis say little."]}, "run_times": {"this_property": ["r²SCAN single point with electric field gradients, 2 runs (24 atoms, spin-polarised): 61 s (256 k-points) and 92 s (512 k-points) on 16 vCPUs (Intel Xeon)."]}}